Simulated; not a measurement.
{"formula": "Ca2NiCoN2", "space_group": "Pmmm", "property": "effective masses", "method": {"name": "r²SCAN without spin–orbit coupling or phonons, as the bare bands' conductivity masses, averaged over each edge's carriers at 300 K", "program": "The DFT code and BoltzTraP2 26.3.1", "known_error": "We have no test on magnets, whose masses depend strongly on the functional."}, "notes": ["A carrier's mass is the harmonic mean over directions.", "The distance to the next band is the least at one k-point, among the states within 0.1 eV of the edge.", "The moments are held in their order, which a real crystal may have lost at 300 K. Another order, even of nearly the same energy, can halve or double a heavy mass.", "The magnetic cell is 4 times as large as the crystal's primitive cell. That folds the bands, so the next band can be the same one, brought from another wavevector.", "The remaining notes are on the crystal's structure and ground state.", "r²SCAN can choose the wrong magnetic order, or give one to a crystal that really has none."], "caution": "Some of these results are doubtful; see the notes after them.", "structure": {"cell": {"a": 3.55, "b": 3.547, "c": 7.036}, "sites": [["Ca", "2q", 0, 0, 0.2486], ["Ni", "1f", 0.5, 0.5, 0], ["Co", "1h", 0.5, 0.5, 0.5], ["N", "1b", 0.5, 0, 0], ["N", "1g", 0, 0.5, 0.5]], "relaxed_in": "r²SCAN", "starting_structure": "a calculated one from the Open Quantum Materials Database"}, "values": {"electron_mass_mₑ": 0.32, "electron_masses_by_direction_mₑ": {"along c": 0.18, "along b": 0.29, "along a": 7.0}, "electron_density_of_states_mass_mₑ": 1.0, "effective_density_of_conduction_states_at_300_K_per_cm3": 2.7e+19, "distance_to_the_next_conduction_band_of_its_spin_eV": 0.13, "hole_mass_mₑ": 2.2, "hole_masses_by_direction_mₑ": {"along b": 1.1, "along c": 2.7, "along a": 17}, "hole_density_of_states_mass_mₑ": 3.3, "effective_density_of_valence_states_at_300_K_per_cm3": 1.5e+20, "distance_to_the_next_valence_band_of_its_spin_eV": 0.03}, "ground_state": {"method": "r²SCAN", "program": "dft", "energy_above_hull_meV_per_atom": 0, "magnetic_order": "antiferromagnetic"}, "notes_on_the_results": {"notes": ["The gap of these bands, 0.15 eV, is well under HSE06's, 0.78, but HSE06 can overstate the gaps of such compounds, so either may be the nearer.", "The real crystal may be a metal, without these band edges.", "The remaining notes are on the crystal's structure and ground state.", "In its magnetic order, a distortion shifts atoms by up to 0.01 Å, which is averaged out in the structure that is given.", "Calculated moments can open a gap as narrow as this crystal's in one that is really a metal, as r²SCAN's do in TaSe₂, though a real gap may also be wider."]}, "run_times": {"this_property": ["r²SCAN single point with band energies, 7 runs (24 atoms, 192 k-points, spin-polarised): from 18 s (bands at 1 k-point) to 86 s (bands at 320 k-points) on 16 vCPUs, summing to 6.8 min.", "BoltzTraP2, band interpolation and Boltzmann transport (24 atoms, 16 bands, 710 irreducible k-points): 24 s on 4 vCPUs (Intel Xeon).", "Together these used 1.8 vCPU-hours."]}}